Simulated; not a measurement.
{"formula": "ZrSe2", "space_group": "P-3m1", "property": "point defect", "of": {"defect": "Se vacancy"}, "method": {"name": "r²SCAN+rVV10 supercell at one k-point, searched from several starting structures in PBEsol, corrected for its size, and set against HSE06's band edges", "program": "VASP 6.6.1, with our DFT code for the band edges and the permittivity, and pydefect 0.10.1 for the correction", "known_error": "Seven anion vacancies' levels were 0.6 eV from measured ones on average; formation energies were 0.5 eV off for Schottky and Frenkel pairs, nearly all in halides, and a like calculation of neutral oxygen vacancies was 0.8 eV off."}, "notes": ["Charges from +2 to 0 were calculated, in a supercell of 54 atoms whose images lie 11.4 Å apart. There, at one mean-value k-point, away from Γ, VASP relaxed five defect structures with PBEsol, and then, with r²SCAN+rVV10, the best at each charge that the defect held. A relaxation stops, often at its first step in the second functional, once it is predicted to gain under 4 meV more in the first or 8 meV in the second, and that gain is counted. One that runs out of steps may have up to 50 meV left. The size correction (after Kumagai and Oba) uses a static permittivity of 7 to 58 by axis."], "caution": "Some of these results are doubtful; see the notes after them.", "structure": {"cell": {"a": 3.788, "c": 6.183}, "sites": [["Zr", "1a", 0, 0, 0], ["Se", "2d", "1/3", "2/3", 0.2537]], "relaxed_in": "r²SCAN+rVV10", "starting_structure": "a calculated one from the Materials Project"}, "values": {"host_band_gap_eV": 0.96, "stable_charges": [2, 1, 0], "further_charges_may_be_stable": true, "transition_levels": [{"charges": "+2/+1", "above_valence_band_eV": 0.93, "below_conduction_band_eV": 0.03, "kind": "shallow donor"}, {"charges": "+1/0", "above_valence_band_eV": 0.96, "below_conduction_band_eV": 0.01, "kind": "shallow donor"}], "formation_energy_with_fermi_level_at_valence_band_top_eV": {"+2": 0.46, "+1": 1.39, "0": 2.35}, "formation_energy_with_fermi_level_in_mid_gap_eV": 1.43, "growth_for_these_energies": {"favours_the_defect": "most", "chemical_potentials_from_elements_at_0_K_eV": {"Se": -1.41}, "in_equilibrium_with": ["solid Zr₂Se₃ (structure by analogy)"]}, "opposite_growth": {"chemical_potentials_from_elements_at_0_K_eV": {"Se": -0.26}, "in_equilibrium_with": ["solid ZrSe₃ from the Materials Project"], "adds_to_formation_energy_eV": 1.15}}, "ground_state": {"method": "r²SCAN+rVV10", "program": "our DFT code", "energy_above_hull_meV_per_atom": 0, "magnetic_order": "none"}, "notes_on_the_results": {"notes": ["Aligned by the mean electrostatic potential, HSE06's valence-band top lies 0.19 eV below r²SCAN+rVV10's, and its conduction-band bottom 0.18 eV above r²SCAN+rVV10's, whose gap is 0.60 eV with the supercell's settings. Unless it is said below, a deep level stays put while those edges move, so its depth changes by that edge's shift.", "The level (+2/+1) is shallow: no deeper state of its electron was found by a search that began in PBEsol, and a hydrogen-like model with a calculated band mass of 0.52 free-electron masses binds it by roughly 0.035 eV. The level (+1/0) is shallow: no deeper state of its electron was found by a search that began in PBEsol, and a hydrogen-like model with a calculated band mass of 0.52 free-electron masses binds it by under 0.01 eV.", "At a charge of +2, its 3 nearest Zr (at first 2.69 Å away) move about 0.3 Å outwards.", "No run was made at a negative charge, since the search stops where PBEsol shows no level of the defect's own for more electrons, so such a state isn't ruled out.", "The remaining notes are on the crystal's structure and ground state.", "At its size, the gap in r²SCAN+rVV10 is typically 20 to 40% too narrow, by our tests, and can be under half the real one."]}, "run_times": {"this_property": ["Our DFT code, r²SCAN single point, 2 runs (3 atoms): 5 s (144 k-points) and 7 s (576 k-points) on 4 vCPUs (Intel Xeon).", "Our DFT code, r²SCAN single point with band energies, 4 runs (3 atoms): from 4 s (320 k-points, bands at 12 k-points) to 9 s (320 k-points, bands at 33 k-points) on 4 vCPUs, summing to 25 s.", "Our DFT code, HSE06 single point with band energies (3 atoms, 240 k-points, bands at 3 k-points): 26 s on 16 vCPUs (AMD EPYC).", "Our DFT code, r²SCAN DFPT Γ-point phonons, permittivity and Born charges with their ground state (3 atoms, 320 k-points, 1,352-point k-mesh for the density and further k-points of its own for the field's response): 45 s on 4 vCPUs (AMD EPYC).", "pydefect, finite-size charge corrections, 7 runs: 2 to 3 s each on 4 vCPUs (AMD EPYC), summing to 18 s.", "Its runs, timed or not, include those on the perfect crystal, and any on an element, but not those behind its hull of competing phases."]}}